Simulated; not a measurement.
{"material": "amorphous Ge₃₀Te₇₀", "family": "selector and phase-change alloys", "design": {"base": "Te", "second": "Ge", "second_percent": 30, "third": null, "third_percent": 0, "fourth": null, "fourth_percent": 0}, "nominal_atomic_percent": {"Ge": 30.0, "Te": 70.0}, "method": "One cell of this glass, which learned potentials quenched from the melt and DFT then relaxed. One cell's values scatter about the glass's. The melts were cooled under a load, which was chosen to bring six trial glasses near their measured densities. So fast a quench leaves more disorder than a real glass has, and the composition may really crystallise or unmix. VASP then calculated the cells in r²SCAN+rVV10 at one k-point, without spin. A cell counts as relaxed if no force is over 0.15 eV/Å. A learned potential proposes how the ions follow a strain or a field, and directions in which it slides are pinned. That can leave one cell's modulus a fifth too high. The moduli are Voigt's averages, an upper bound. Neighbours are counted within 0.4 Å of the sum of their covalent radii but not across four-membered rings, and their means are over the atoms. The mean bond length averages each kind of bond's median. The formation energy is from the elements' crystals and molecules, whose runs had their own cutoff and k-meshes, with no correction. The electrons' responses are plain r²SCAN's. The spectrum is of independent electrons on a finer mesh, with the empty bands raised by HSE06's shift. Tauc's line is fitted where α is 100,000 to 400,000 per cm. The index is at 1550 nm, from that spectrum alone. The index leaves out the defects' absorption, below the Tauc gap or under 0.25 eV in r²SCAN. A nearly gapless cell's index can be a fifth from the others'.", "check_against_measurements": {"summary": "Against measurements on chalcogenide films and glasses, this method's mean error, and its root-mean-square error in a change, were: density 3% low and 4% (32 cases, and 1 with no value); Young's modulus 14% low and 20% (32 cases); index 7% high and 11% (18 cases); dielectric constant κ 4% high and 24% (8 cases, and 2 with no value); Tauc gap 22% low and 29% (27 cases). Over amorphous materials of all sorts, they were 1% high and 2% for 50 bond lengths, and 1% high and 13% for 53 coordination numbers. Between like materials the Tauc gap did no better than predicting no change. There were too few cases to judge dielectric constant κ. No formation energy or thermal conductivity was compared.", "properties": {"density": {"bar": "met", "least_change_taken_as_resolved": "10%"}, "Young's modulus": {"bar": "missed, with an error in a change of 20%, against a bar of 13% and 44% for predicting no change", "least_change_taken_as_resolved": "22%"}, "refractive index": {"bar": "missed, with an error in a change of 11%, against a bar of 3.5% and 22% for predicting no change", "least_change_taken_as_resolved": "13%"}, "mean bond length": {"bar": "missed, with an error in a change of 2.7% among films, against a bar of 2% and 22% for predicting no change", "least_change_taken_as_resolved": "4%"}, "mean coordination number": {"bar": "missed, with an error in a change of 13% (15% among films), against a bar of 10% and 69% for predicting no change", "least_change_taken_as_resolved": "17%"}}, "failed": {"Tauc gap, between like materials": "an error in a change of 29%, against a bar of 9% and 24% for predicting no change"}}, "atoms_in_the_cell": {"Ge": 30, "Te": 70}, "density_g_per_cm3": 5.248, "youngs_modulus_gpa": 20.193, "mean_coordination": 2.66, "mean_bond_length_angstrom": 2.668, "formation_energy_ev_per_atom": 0.057, "refractive_index": 4.142, "tauc_gap_ev": 0.676, "bulk_modulus_gpa": 15.518, "shear_modulus_gpa": 7.869, "hse06_gap_between_levels_at_gamma_ev": 0.881, "failures": ["It gave no response to a field. The electrons didn't reach self-consistency."], "structure_from_the_learned_potential": {"cubic_cell_side_angstrom": 15.016, "positions_angstrom": {"Ge": [[7.816, 8.089, 4.417], [1.959, 10.74, 7.466], [8.485, 0.295, 9.293], [2.658, 7.321, 6.98], [5.226, 6.81, 14.582], [7.813, 7.857, 9.92], [3.786, 3.38, 13.11], [7.652, 9.73, 13.806], [13.255, 11.138, 11.252], [10.033, 2.248, 13.635], [8.276, 1.947, 3.671], [10.616, 7.231, 2.913], [4.299, 0.64, 10.395], [0.597, 1.297, 4.086], [4.909, 8.262, 7.303], [2.816, 4.457, 4.816], [5.413, 3.98, 2.119], [14.109, 8.218, 8.778], [7.783, 2.228, 10.708], [7.423, 13.344, 6.262], [3.947, 10.366, 0.721], [11.89, 3.473, 1.699], [9.426, 11.449, 10.636], [6.321, 11.787, 3.355], [12.727, 14.836, 12.932], [9.593, 14.417, 5.994], [5.801, 11.234, 9.502], [12.787, 4.583, 13.234], [14.805, 7.638, 12.664], [13.762, 13.172, 3.21]], "Te": [[9.546, 4.139, 10.601], [11.045, 10.496, 12.476], [4.515, 10.784, 6.642], [13.757, 7.019, 6.491], [1.214, 12.708, 3.94], [10.319, 8.002, 5.366], [1.195, 1.067, 6.665], [6.508, 6.557, 6.211], [6.918, 7.826, 1.299], [10.621, 13.578, 13.907], [11.81, 1.944, 11.693], [9.507, 14.64, 3.454], [0.287, 10.181, 12.468], [1.707, 3.813, 11.528], [10.35, 9.129, 1.101], [8.392, 5.709, 2.722], [7.219, 11.897, 11.913], [3.126, 3.49, 0.626], [11.935, 11.608, 4.224], [7.985, 10.969, 5.205], [1.703, 1.291, 10.205], [1.839, 12.958, 8.845], [13.138, 10.607, 8.725], [13.534, 1.459, 7.349], [2.082, 14.95, 2.449], [7.589, 1.445, 13.161], [6.791, 2.381, 5.852], [6.978, 1.893, 1.452], [10.428, 4.665, 14.643], [11.943, 5.293, 7.618], [7.067, 12.402, 0.91], [4.938, 9.24, 13.501], [5.517, 3.038, 9.768], [4.389, 2.461, 4.195], [4.331, 0.868, 13.075], [5.705, 5.108, 12.587], [3.816, 6.5, 3.538], [15.002, 10.438, 5.782], [9.103, 9.759, 8.661], [13.119, 0.624, 3.739], [13.797, 6.711, 14.874], [13.585, 12.512, 0.713], [1.681, 8.192, 4.658], [12.788, 5.83, 2.911], [1.716, 8.601, 9.138], [2.599, 6.559, 0.502], [8.444, 7.498, 12.382], [0.619, 3.863, 3.578], [6.262, 14.093, 8.472], [8.22, 5.652, 8.539], [9.617, 1.652, 7.306], [3.624, 13.941, 6.347], [14.098, 13.597, 11.109], [11.52, 12.822, 6.689], [10.77, 0.78, 0.603], [2.513, 4.774, 7.376], [14.59, 0.471, 14.664], [1.576, 9.34, 0.799], [4.456, 12.884, 0.204], [3.558, 12.086, 10.829], [10.179, 3.67, 4.07], [5.738, 14.179, 4.391], [10.52, 13.738, 9.892], [13.295, 6.701, 10.741], [5.215, 8.297, 9.92], [13.738, 3.655, 8.95], [14.345, 3.252, 15.005], [4.35, 10.141, 3.28], [2.237, 6.72, 12.514], [13.105, 9.747, 1.043]]}}, "structure_relaxed_by_dft": {"cubic_cell_side_angstrom": 15.205, "positions_angstrom": {"Ge": [[7.993, 8.301, 4.405], [1.943, 10.841, 7.529], [8.593, 0.296, 9.386], [2.715, 7.331, 7.025], [5.418, 6.841, 14.689], [7.948, 7.987, 9.951], [3.73, 3.32, 13.305], [7.754, 9.853, 13.802], [13.377, 11.156, 11.409], [10.214, 2.173, 13.834], [8.317, 2.094, 3.747], [10.817, 7.341, 2.961], [4.33, 0.628, 10.638], [0.595, 1.378, 4.16], [4.939, 8.357, 7.332], [2.817, 4.546, 4.835], [5.485, 4.165, 2.081], [14.295, 8.327, 8.868], [7.971, 2.221, 10.866], [7.553, 13.618, 6.339], [4.065, 10.572, 0.626], [11.919, 3.364, 1.829], [9.508, 11.628, 10.695], [6.416, 11.979, 3.44], [12.779, 14.825, 13.097], [9.719, 14.756, 6.128], [5.871, 11.418, 9.493], [13.09, 4.504, 13.458], [15.004, 7.681, 12.881], [13.91, 13.393, 3.262]], "Te": [[9.708, 4.144, 10.61], [11.072, 10.645, 12.563], [4.482, 10.907, 6.676], [13.938, 7.095, 6.611], [1.138, 12.952, 4.18], [10.488, 8.15, 5.403], [1.178, 1.268, 6.757], [6.702, 6.788, 6.274], [7.239, 8.015, 1.034], [10.718, 13.558, 14.169], [11.926, 1.78, 11.871], [9.596, 14.994, 3.585], [0.095, 10.277, 12.891], [1.659, 3.77, 11.696], [10.722, 9.28, 1.176], [8.487, 5.977, 2.713], [7.259, 12.017, 11.941], [3.162, 3.65, 0.636], [11.97, 11.95, 4.27], [8.07, 11.194, 5.318], [1.752, 1.298, 10.315], [1.873, 13.061, 8.948], [13.456, 10.796, 8.842], [13.705, 1.48, 7.506], [2.083, 15.091, 2.633], [7.771, 1.449, 13.315], [6.715, 2.46, 5.862], [7.066, 2.061, 1.48], [10.641, 4.591, 14.802], [12.097, 5.406, 7.771], [7.274, 12.558, 1.013], [5.047, 9.322, 13.655], [5.592, 3.097, 10.121], [4.442, 2.581, 4.139], [4.272, 0.806, 13.309], [5.665, 4.918, 12.501], [3.857, 6.639, 3.69], [15.118, 10.503, 5.937], [9.177, 9.963, 8.686], [13.313, 0.707, 3.698], [13.869, 6.692, 14.973], [13.932, 12.469, 0.8], [1.693, 8.328, 4.769], [12.858, 5.726, 2.957], [1.753, 8.699, 9.163], [2.663, 6.778, 0.493], [8.47, 7.566, 12.43], [0.714, 3.904, 3.448], [6.339, 14.313, 8.558], [8.314, 5.743, 8.62], [9.736, 1.765, 7.488], [3.686, 13.998, 6.503], [14.235, 13.622, 11.314], [11.6, 13.088, 6.759], [10.82, 0.628, 0.614], [2.361, 4.769, 7.385], [14.787, 0.361, 14.602], [1.678, 9.564, 0.757], [4.726, 13.087, 0.138], [3.646, 12.251, 10.887], [10.184, 3.844, 4.146], [5.73, 14.331, 4.487], [10.61, 13.926, 10.058], [13.532, 6.833, 10.88], [5.348, 8.398, 9.93], [13.801, 3.697, 9.112], [14.469, 3.042, 0.108], [4.486, 10.283, 3.167], [2.27, 6.717, 12.797], [13.448, 9.897, 1.684]]}}, "run_times": ["melt and quench on a learned NEP in LAMMPS, and an anneal on PET-MAD-S 1.6, 6 runs (100 atoms): 1,001 to 1,338 s each on 4 vCPUs (AMD EPYC).", "r²SCAN+rVV10 relaxation in VASP, 6 runs (100 atoms): 772 to 3,093 s each on 16 vCPUs (AMD EPYC, Intel Xeon).", "r²SCAN response to a field in VASP, with no result, 3 runs: 117 to 7,318 s each on 16 vCPUs (AMD EPYC, Intel Xeon).", "r²SCAN+rVV10 elastic constants in VASP, 6 runs (100 atoms): 783 to 1,484 s each on 16 vCPUs (AMD EPYC, Intel Xeon).", "HSE06 levels in VASP, 4 runs (100 atoms): 168 to 351 s each on 16 vCPUs (AMD EPYC, Intel Xeon).", "r²SCAN optical spectrum in VASP, 4 runs (100 atoms): 658 to 923 s each on 16 vCPUs (AMD EPYC).", "r²SCAN response to a field in VASP (100 atoms): 2,633 s on 16 vCPUs (AMD EPYC).", "r²SCAN+rVV10 force constants in VASP (100 atoms): 912 s on 16 vCPUs (AMD EPYC)."]}